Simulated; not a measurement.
{"material": "amorphous P₀.₉Ga₀.₁O₂.₄ on Ge", "family": "amorphous insulators on silicon, germanium and other cubic channels", "design": {"channel": "Ge", "host": "P", "guest": "Ga", "share": 0.1, "nitrogen": 0}, "what": "one periodic stack of amorphous P₀.₉Ga₀.₁O₂.₄ and Ge(001), with two interfaces", "formula": "Ga4Ge88O112P36", "method": "A stack is periodic, with two abrupt interfaces on Ge(001), and has no native oxide, interlayer, hydrogen or fixed charge. The insulator has just enough extra anions to take the electrons of the faces' cut bonds. The insulator was melted and quenched between the faces by the learned potential PET-MAD, with every mass set to 25 u, under restraints that keep the channel whole, its back bonds free of anions, the anions apart and the film unpolarised. Then r²SCAN relaxed it for up to about eight steps at one k-point, with the channel's inner planes held, and lined up the two sides by the potentials at their atoms. The insulator's edges are medians over 6 cells of the glass alone, which PET-MAD quenched and r²SCAN relaxed. They are from PBE0 with 1/ε∞ of exact exchange, in one snapshot of PET-MAD's zero-point and 300 K vibrations. The channel's edges are HSE06's at r²SCAN's lattice, with the valence edge raised as spin–orbit coupling raises r²SCAN's. The code is our DFT code, but for the channel's lattice and spin–orbit shift and the glass's ε∞, which are VASP's.", "check_against_measurements": {"summary": "This method failed its check, against internal photoemission from one group on 12 channels and photoemission from seven groups on silicon. Between channels, a change in the insulator's conduction edge over the channel's valence edge was 0.68 eV off (root mean square), where 0.5 was allowed and predicting no change gives 0.70. A change of insulator was 0.69 eV off for electrons, against 0.64, and 0.87 for holes, against 0.92. Without silica, both were about twice as far off as predicting no change. Against internal photoemission, the conduction edges of insulators other than silica lay 0.5 eV too low on silicon, on average, and 0.5 eV too high on germanium. Barriers for holes were 0.7 eV too high on average, and Al₂O₃'s and HfO₂'s on silicon 0.9 to 2.3 eV too high. Nine of the alloy channels weren't compared, SiGe among them. The channel's gap, which the barrier for electrons subtracts, is unchecked, as are the density, the permittivity and the bonds.", "properties": {}}, "caveats": ["The potential feels no long-range field, and it sets where the ions near the interface end up, and so the interface's dipole. Melting eight pairs again in r²SCAN moved their mean barriers by up to 0.7 eV, and the standard errors leave that out.", "A stack has a gap if r²SCAN gives it over 0.3 eV at its one k-point. The others are averaged in, and the mean is unsound if they are the majority.", "By our own rule, a cell is partly crystallised if its cations' strongest Bragg peak is over half a perfect crystal's. Glassy ones have 0.15 to 0.4 of it, and some lie between.", "The hybrid's gaps of these glasses can miss those of real films by about 2 eV either way. Silica's is 9.9 eV against a measured 8.9 (Afanas'ev and Stesmans, 2000)."], "this_stack": {"electron_barrier_ev": 3.076, "hole_barrier_ev": 5.19, "r2scan_gap_at_one_k_point_ev": 0.551}, "mean_of_all_stacks": {"electron_barrier_ev": null, "hole_barrier_ev": null, "percent_with_a_gap": 30.0}, "partly_crystallised": false, "strongest_bragg_peak_of_the_cations": 0.236, "mean_atom_of_the_channel_faces": {"bonds_to_insulator_anions": 2.25, "bonds_to_insulator_cations": 0.062, "bonds_along_the_face": 0.0, "share_with_under_four_bonds": 0.0}, "largest_force_left_ev_angstrom": 0.12, "quench_ps": 14.7, "structure_from_learned_potential": {"lattice_angstrom": [[11.361, 0.0, 0.0], [0.0, 11.361, 0.0], [0.0, 0.0, 36.627]], "sites_fractional": [["Ge", 0.9919, 0.961, 0.3848], ["Ge", 0.2764, 0.2755, 0.3828], ["Ge", 0.0212, 0.5216, 0.4015], ["Ge", 0.2988, 0.7701, 0.4004], ["Ge", 0.4903, 0.9915, 0.3976], ["Ge", 0.7504, 0.2485, 0.3856], ["Ge", 0.4805, 0.4798, 0.3848], ["Ge", 0.7734, 0.7742, 0.3865], ["Ge", 0.118, 0.3861, 0.3519], ["Ge", 0.3796, 0.1173, 0.3491], ["Ge", 0.1421, 0.8541, 0.3496], ["Ge", 0.3735, 0.6336, 0.3506], ["Ge", 0.622, 0.3723, 0.3467], ["Ge", 0.8812, 0.1161, 0.3499], ["Ge", 0.625, 0.8833, 0.3507], ["Ge", 0.8827, 0.6194, 0.3529], ["Ge", 0.0023, 0.2517, 0.3121], ["Ge", 0.2468, 0.9982, 0.3109], ["Ge", 0.0009, 0.7459, 0.3111], ["Ge", 0.2476, 0.5037, 0.3117], ["Ge", 0.4982, 0.2449, 0.3096], ["Ge", 0.7494, 0.0015, 0.3105], ["Ge", 0.503, 0.7536, 0.3117], ["Ge", 0.7532, 0.502, 0.3118], ["Ge", 0.125, 0.125, 0.2714], ["Ge", 0.375, 0.375, 0.2714], ["Ge", 0.125, 0.625, 0.2714], ["Ge", 0.375, 0.875, 0.2714], ["Ge", 0.625, 0.125, 0.2714], ["Ge", 0.875, 0.375, 0.2714], ["Ge", 0.625, 0.625, 0.2714], ["Ge", 0.875, 0.875, 0.2714], ["Ge", 0.0, 0.0, 0.2326], ["Ge", 0.25, 0.25, 0.2326], ["Ge", 0.0, 0.5, 0.2326], ["Ge", 0.25, 0.75, 0.2326], ["Ge", 0.5, 0.0, 0.2326], ["Ge", 0.75, 0.25, 0.2326], ["Ge", 0.5, 0.5, 0.2326], ["Ge", 0.75, 0.75, 0.2326], ["Ge", 0.125, 0.375, 0.1939], ["Ge", 0.375, 0.125, 0.1939], ["Ge", 0.125, 0.875, 0.1939], ["Ge", 0.375, 0.625, 0.1939], ["Ge", 0.625, 0.375, 0.1939], ["Ge", 0.875, 0.125, 0.1939], ["Ge", 0.625, 0.875, 0.1939], ["Ge", 0.875, 0.625, 0.1939], ["Ge", 0.0, 0.25, 0.1551], ["Ge", 0.25, 0.0, 0.1551], ["Ge", 0.0, 0.75, 0.1551], ["Ge", 0.25, 0.5, 0.1551], ["Ge", 0.5, 0.25, 0.1551], ["Ge", 0.75, 0.0, 0.1551], ["Ge", 0.5, 0.75, 0.1551], ["Ge", 0.75, 0.5, 0.1551], ["Ge", 0.125, 0.125, 0.1163], ["Ge", 0.375, 0.375, 0.1163], ["Ge", 0.125, 0.625, 0.1163], ["Ge", 0.375, 0.875, 0.1163], ["Ge", 0.625, 0.125, 0.1163], ["Ge", 0.875, 0.375, 0.1163], ["Ge", 0.625, 0.625, 0.1163], ["Ge", 0.875, 0.875, 0.1163], ["Ge", 0.0044, 0.9954, 0.0762], ["Ge", 0.2525, 0.251, 0.0752], ["Ge", 0.0138, 0.4863, 0.079], ["Ge", 0.2535, 0.7518, 0.0763], ["Ge", 0.5019, 0.9967, 0.0776], ["Ge", 0.7594, 0.244, 0.0775], ["Ge", 0.503, 0.4952, 0.0778], ["Ge", 0.7547, 0.7521, 0.0782], ["Ge", 0.1218, 0.3636, 0.0331], ["Ge", 0.3866, 0.1279, 0.0386], ["Ge", 0.1416, 0.8838, 0.0355], ["Ge", 0.3763, 0.6184, 0.0393], ["Ge", 0.6452, 0.3818, 0.0411], ["Ge", 0.861, 0.1, 0.0375], ["Ge", 0.6153, 0.8608, 0.0391], ["Ge", 0.902, 0.6303, 0.0477], ["Ge", 0.0122, 0.1997, 0.9987], ["Ge", 0.2618, 0.0206, 0.9954], ["Ge", 0.0326, 0.7267, 0.0038], ["Ge", 0.232, 0.5174, 0.9981], ["Ge", 0.5419, 0.2359, 0.005], ["Ge", 0.6998, 0.0016, 0.9938], ["Ge", 0.5414, 0.6859, 0.0001], ["Ge", 0.7737, 0.5247, 0.0089], ["O", 0.504, 0.4575, 0.9156], ["Ga", 0.336, 0.0717, 0.7387], ["O", 0.5941, 0.1028, 0.4822], ["O", 0.3141, 0.0795, 0.9466], ["O", 0.6317, 0.4041, 0.7403], ["O", 0.4404, 0.1933, 0.8305], ["O", 0.2156, 0.7933, 0.8233], ["P", 0.4706, 0.8782, 0.9552], ["O", 0.394, 0.8866, 0.5531], ["O", 0.1575, 0.6344, 0.4823], ["O", 0.8533, 0.3177, 0.481], ["O", 0.3777, 0.8967, 0.985], ["P", 0.4094, 0.8868, 0.514], ["O", 0.9653, 0.4168, 0.8971], ["O", 0.1757, 0.7834, 0.4309], ["P", 0.8651, 0.1062, 0.8416], ["P", 0.9231, 0.8712, 0.8099], ["O", 0.045, 0.9255, 0.7156], ["O", 0.2736, 0.0374, 0.8777], ["P", 0.6819, 0.3759, 0.7016], ["P", 0.2355, 0.7226, 0.7848], ["P", 0.6669, 0.8015, 0.7208], ["O", 0.5879, 0.0404, 0.6719], ["O", 0.2416, 0.1067, 0.5457], ["O", 0.0168, 0.4212, 0.4413], ["P", 0.3844, 0.2779, 0.7986], ["P", 0.6325, 0.9658, 0.4743], ["O", 0.4681, 0.1348, 0.4265], ["O", 0.4407, 0.972, 0.7628], ["O", 0.9668, 0.1663, 0.8261], ["O", 0.3415, 0.0839, 0.6278], ["P", 0.0674, 0.8975, 0.9153], ["P", 0.1154, 0.7595, 0.8517], ["P", 0.567, 0.1894, 0.4497], ["O", 0.1272, 0.6536, 0.8732], ["O", 0.6775, 0.713, 0.421], ["O", 0.5587, 0.6597, 0.475], ["O", 0.4896, 0.2347, 0.6544], ["O", 0.3242, 0.2037, 0.7717], ["O", 0.9177, 0.7535, 0.9703], ["P", 0.293, 0.4115, 0.8584], ["O", 0.3592, 0.7666, 0.7709], ["O", 0.3741, 0.7584, 0.4965], ["O", 0.6555, 0.1504, 0.985], ["O", 0.8063, 0.5959, 0.8936], ["P", 0.5137, 0.3413, 0.5805], ["P", 0.7602, 0.5804, 0.8545], ["O", 0.2643, 0.0572, 0.6928], ["O", 0.5598, 0.8164, 0.7941], ["O", 0.8757, 0.8783, 0.4052], ["O", 0.5768, 0.9576, 0.9583], ["O", 0.1109, 0.8783, 0.8751], ["O", 0.1103, 0.0752, 0.6402], ["O", 0.2098, 0.2089, 0.4242], ["P", 0.4545, 0.2216, 0.8717], ["O", 0.3887, 0.5276, 0.4889], ["O", 0.7987, 0.4172, 0.6935], ["P", 0.5817, 0.5198, 0.6402], ["O", 0.1559, 0.1063, 0.4813], ["O", 0.6585, 0.2417, 0.6953], ["O", 0.9946, 0.2016, 0.4429], ["O", 0.1643, 0.4103, 0.8713], ["P", 0.6524, 0.6035, 0.4454], ["O", 0.5722, 0.5171, 0.4232], ["O", 0.6928, 0.6543, 0.9972], ["O", 0.5395, 0.3094, 0.4657], ["O", 0.2253, 0.5967, 0.7894], ["O", 0.0853, 0.0202, 0.4227], ["O", 0.8253, 0.9572, 0.9651], ["O", 0.6997, 0.5881, 0.6331], ["O", 0.3648, 0.5156, 0.8603], ["O", 0.5703, 0.2901, 0.876], ["O", 0.9481, 0.1991, 0.9497], ["O", 0.2631, 0.247, 0.6548], ["P", 0.4202, 0.6493, 0.4736], ["P", 0.3763, 0.2149, 0.6329], ["P", 0.4727, 0.8441, 0.7646], ["O", 0.6802, 0.1921, 0.4266], ["P", 0.8406, 0.8338, 0.9458], ["O", 0.7334, 0.7838, 0.9312], ["O", 0.3418, 0.9927, 0.4925], ["O", 0.2861, 0.3484, 0.8196], ["O", 0.1373, 0.1174, 0.9879], ["Ga", 0.6839, 0.7051, 0.7929], ["O", 0.5836, 0.4375, 0.6732], ["O", 0.6327, 0.8006, 0.6113], ["O", 0.7049, 0.6924, 0.7422], ["O", 0.3901, 0.2915, 0.5982], ["O", 0.8545, 0.3379, 0.4096], ["O", 0.9954, 0.768, 0.8297], ["O", 0.9343, 0.8642, 0.9132], ["P", 0.5516, 0.1512, 0.6875], ["O", 0.4134, 0.9088, 0.9162], ["O", 0.4323, 0.506, 0.7375], ["O", 0.1445, 0.7816, 0.7586], ["O", 0.7172, 0.9164, 0.727], ["O", 0.6133, 0.2641, 0.5858], ["O", 0.4698, 0.3091, 0.9645], ["O", 0.3307, 0.4848, 0.9571], ["O", 0.8827, 0.1168, 0.8896], ["P", 0.3491, 0.0321, 0.9096], ["O", 0.6776, 0.7557, 0.679], ["P", 0.1132, 0.1358, 0.4419], ["O", 0.7511, 0.5467, 0.4632], ["O", 0.7134, 0.3784, 0.9191], ["O", 0.5269, 0.4623, 0.6064], ["P", 0.0857, 0.3683, 0.9054], ["O", 0.5969, 0.9439, 0.4342], ["O", 0.0665, 0.036, 0.9192], ["O", 0.8913, 0.9595, 0.8405], ["O", 0.1292, 0.6227, 0.9825], ["O", 0.5213, 0.8013, 0.7263], ["O", 0.8311, 0.5227, 0.8265], ["O", 0.9917, 0.6539, 0.4323], ["O", 0.1716, 0.5716, 0.4129], ["O", 0.3713, 0.9027, 0.4114], ["O", 0.7388, 0.125, 0.8374], ["Ga", 0.848, 0.4799, 0.925], ["O", 0.5864, 0.5551, 0.7887], ["P", 0.6336, 0.7192, 0.6413], ["P", 0.1029, 0.9182, 0.7506], ["O", 0.5366, 0.5139, 0.9806], ["P", 0.9871, 0.1463, 0.9136], ["O", 0.8226, 0.8135, 0.7919], ["O", 0.0779, 0.2305, 0.8949], ["O", 0.4735, 0.3893, 0.5443], ["O", 0.3394, 0.2233, 0.4938], ["O", 0.6393, 0.4898, 0.8628], ["P", 0.1241, 0.6612, 0.4447], ["P", 0.2732, 0.1128, 0.5075], ["O", 0.5389, 0.899, 0.4994], ["P", 0.2228, 0.1003, 0.6562], ["O", 0.4663, 0.1171, 0.8972], ["O", 0.2066, 0.9953, 0.7616], ["O", 0.1412, 0.8485, 0.9441], ["O", 0.4665, 0.1635, 0.719], ["O", 0.0132, 0.9359, 0.7854], ["O", 0.1379, 0.3847, 0.9414], ["O", 0.8631, 0.474, 0.9729], ["O", 0.3488, 0.3002, 0.8828], ["O", 0.4984, 0.7455, 0.9551], ["O", 0.7519, 0.9398, 0.4849], ["O", 0.3812, 0.6661, 0.4344], ["Ga", 0.4242, 0.3665, 0.4963], ["P", 0.4575, 0.4418, 0.9569], ["O", 0.4872, 0.3582, 0.7889], ["P", 0.9205, 0.3274, 0.4476], ["O", 0.5134, 0.6375, 0.6488], ["P", 0.5286, 0.4753, 0.7618], ["P", 0.6139, 0.4094, 0.8944], ["O", 0.38, 0.3742, 0.4037], ["O", 0.6957, 0.6921, 0.8432]]}, "structure_after_r2scan": {"lattice_angstrom": [[11.361, 0.0, 0.0], [0.0, 11.361, 0.0], [0.0, 0.0, 36.627]], "sites_fractional": [["Ge", 0.9826, 0.9654, 0.3819], ["Ge", 0.2762, 0.2777, 0.3808], ["Ge", 0.0205, 0.5197, 0.3961], ["Ge", 0.2731, 0.7782, 0.3903], ["Ge", 0.4804, 0.9881, 0.3936], ["Ge", 0.7464, 0.2503, 0.385], ["Ge", 0.4768, 0.4814, 0.3852], ["Ge", 0.7733, 0.7731, 0.3845], ["Ge", 0.1195, 0.3851, 0.3501], ["Ge", 0.3798, 0.1204, 0.3481], ["Ge", 0.1291, 0.8626, 0.3459], ["Ge", 0.3732, 0.6336, 0.3503], ["Ge", 0.6171, 0.3728, 0.3472], ["Ge", 0.8759, 0.1215, 0.3492], ["Ge", 0.6242, 0.883, 0.3511], ["Ge", 0.8799, 0.6182, 0.352], ["Ge", 0.0023, 0.2517, 0.311], ["Ge", 0.2474, 0.0009, 0.3096], ["Ge", 0.9969, 0.7429, 0.3095], ["Ge", 0.2496, 0.5041, 0.3107], ["Ge", 0.4982, 0.2457, 0.3086], ["Ge", 0.7478, 0.0013, 0.3101], ["Ge", 0.5033, 0.7529, 0.3111], ["Ge", 0.751, 0.5, 0.3111], ["Ge", 0.125, 0.125, 0.2714], ["Ge", 0.375, 0.375, 0.2714], ["Ge", 0.125, 0.625, 0.2714], ["Ge", 0.375, 0.875, 0.2714], ["Ge", 0.625, 0.125, 0.2714], ["Ge", 0.875, 0.375, 0.2714], ["Ge", 0.625, 0.625, 0.2714], ["Ge", 0.875, 0.875, 0.2714], ["Ge", 0.0, 0.0, 0.2326], ["Ge", 0.25, 0.25, 0.2326], ["Ge", 0.0, 0.5, 0.2326], ["Ge", 0.25, 0.75, 0.2326], ["Ge", 0.5, 0.0, 0.2326], ["Ge", 0.75, 0.25, 0.2326], ["Ge", 0.5, 0.5, 0.2326], ["Ge", 0.75, 0.75, 0.2326], ["Ge", 0.125, 0.375, 0.1939], ["Ge", 0.375, 0.125, 0.1939], ["Ge", 0.125, 0.875, 0.1939], ["Ge", 0.375, 0.625, 0.1939], ["Ge", 0.625, 0.375, 0.1939], ["Ge", 0.875, 0.125, 0.1939], ["Ge", 0.625, 0.875, 0.1939], ["Ge", 0.875, 0.625, 0.1939], ["Ge", 0.0, 0.25, 0.1551], ["Ge", 0.25, 0.0, 0.1551], ["Ge", 0.0, 0.75, 0.1551], ["Ge", 0.25, 0.5, 0.1551], ["Ge", 0.5, 0.25, 0.1551], ["Ge", 0.75, 0.0, 0.1551], ["Ge", 0.5, 0.75, 0.1551], ["Ge", 0.75, 0.5, 0.1551], ["Ge", 0.125, 0.125, 0.1163], ["Ge", 0.375, 0.375, 0.1163], ["Ge", 0.125, 0.625, 0.1163], ["Ge", 0.375, 0.875, 0.1163], ["Ge", 0.625, 0.125, 0.1163], ["Ge", 0.875, 0.375, 0.1163], ["Ge", 0.625, 0.625, 0.1163], ["Ge", 0.875, 0.875, 0.1163], ["Ge", 0.0014, 0.9975, 0.0766], ["Ge", 0.2501, 0.2512, 0.0754], ["Ge", 0.0064, 0.4905, 0.0789], ["Ge", 0.2493, 0.7547, 0.0765], ["Ge", 0.498, 0.9983, 0.0773], ["Ge", 0.7527, 0.2505, 0.0778], ["Ge", 0.4985, 0.4986, 0.0779], ["Ge", 0.7512, 0.7532, 0.078], ["Ge", 0.1149, 0.3658, 0.0342], ["Ge", 0.3788, 0.1257, 0.0373], ["Ge", 0.132, 0.8844, 0.0354], ["Ge", 0.371, 0.6221, 0.0392], ["Ge", 0.6322, 0.3814, 0.04], ["Ge", 0.8631, 0.1125, 0.0393], ["Ge", 0.6163, 0.8686, 0.0383], ["Ge", 0.8868, 0.6242, 0.0452], ["Ge", 0.0048, 0.2052, 0.9977], ["Ge", 0.2465, 0.0223, 0.9953], ["Ge", 0.0201, 0.7275, 0.0048], ["Ge", 0.2188, 0.5227, 0.0022], ["Ge", 0.5326, 0.2331, 0.0043], ["Ge", 0.7137, 0.0159, 0.9999], ["Ge", 0.5282, 0.7064, 0.0018], ["Ge", 0.7526, 0.5226, 0.0061], ["O", 0.4456, 0.4463, 0.9148], ["Ga", 0.2783, 0.074, 0.7316], ["O", 0.5872, 0.0936, 0.4793], ["O", 0.2933, 0.0833, 0.9438], ["O", 0.5689, 0.3976, 0.7328], ["O", 0.3895, 0.1966, 0.8242], ["O", 0.1546, 0.7976, 0.8133], ["P", 0.4488, 0.8863, 0.9556], ["O", 0.3496, 0.8757, 0.5493], ["O", 0.155, 0.6298, 0.4771], ["O", 0.8632, 0.3254, 0.4796], ["O", 0.3395, 0.8926, 0.9808], ["P", 0.3868, 0.8824, 0.5118], ["O", 0.9119, 0.4116, 0.8923], ["O", 0.1684, 0.7845, 0.4273], ["P", 0.8053, 0.1095, 0.8444], ["P", 0.8623, 0.8819, 0.8053], ["O", 0.9711, 0.9516, 0.7117], ["O", 0.2471, 0.0206, 0.8764], ["P", 0.6182, 0.3743, 0.6938], ["P", 0.1679, 0.7308, 0.7745], ["P", 0.6073, 0.7998, 0.7126], ["O", 0.5219, 0.0332, 0.6691], ["O", 0.2356, 0.1142, 0.5407], ["O", 0.0212, 0.4183, 0.436], ["P", 0.3297, 0.2789, 0.7928], ["P", 0.6068, 0.9512, 0.4734], ["O", 0.472, 0.1367, 0.422], ["O", 0.3832, 0.9714, 0.7546], ["O", 0.899, 0.1729, 0.8257], ["O", 0.3006, 0.0589, 0.619], ["P", 0.0396, 0.8976, 0.9094], ["P", 0.0586, 0.7654, 0.8436], ["P", 0.5679, 0.1833, 0.4474], ["O", 0.0721, 0.6569, 0.8636], ["O", 0.6725, 0.7132, 0.4179], ["O", 0.5527, 0.6654, 0.4721], ["O", 0.4289, 0.2234, 0.6468], ["O", 0.2707, 0.2039, 0.766], ["O", 0.9074, 0.7575, 0.9703], ["P", 0.2379, 0.4108, 0.8528], ["O", 0.293, 0.7717, 0.7603], ["O", 0.3658, 0.76, 0.4905], ["O", 0.6542, 0.1551, 0.9859], ["O", 0.7618, 0.6023, 0.8869], ["P", 0.4632, 0.3394, 0.5758], ["P", 0.7042, 0.575, 0.8498], ["O", 0.2223, 0.0366, 0.6843], ["O", 0.495, 0.8095, 0.7862], ["O", 0.8718, 0.8803, 0.4034], ["O", 0.5445, 0.9696, 0.9648], ["O", 0.0629, 0.8832, 0.8669], ["O", 0.0711, 0.0249, 0.6307], ["O", 0.2026, 0.2086, 0.4208], ["P", 0.4067, 0.2291, 0.8654], ["O", 0.3864, 0.5278, 0.4834], ["O", 0.7336, 0.4182, 0.6852], ["P", 0.5043, 0.5186, 0.6343], ["O", 0.1437, 0.1083, 0.4776], ["O", 0.5966, 0.2397, 0.6872], ["O", 0.9856, 0.2013, 0.4372], ["O", 0.1086, 0.41, 0.8644], ["P", 0.6498, 0.6082, 0.4443], ["O", 0.5752, 0.5142, 0.4227], ["O", 0.6706, 0.6511, 0.9962], ["O", 0.5414, 0.3031, 0.464], ["O", 0.1529, 0.6049, 0.7766], ["O", 0.0802, 0.0196, 0.4189], ["O", 0.8167, 0.9608, 0.965], ["O", 0.6197, 0.5874, 0.6241], ["O", 0.3105, 0.5145, 0.854], ["O", 0.5136, 0.3131, 0.8657], ["O", 0.9232, 0.1935, 0.9495], ["O", 0.2034, 0.217, 0.6424], ["P", 0.4144, 0.6506, 0.4676], ["P", 0.3229, 0.193, 0.6227], ["P", 0.4113, 0.8426, 0.7562], ["O", 0.6852, 0.1832, 0.426], ["P", 0.8246, 0.8355, 0.9471], ["O", 0.7142, 0.7848, 0.9352], ["O", 0.3277, 0.9907, 0.4884], ["O", 0.2311, 0.3483, 0.8135], ["O", 0.1145, 0.1063, 0.985], ["Ga", 0.6284, 0.7083, 0.7852], ["O", 0.5158, 0.4345, 0.6666], ["O", 0.5476, 0.8034, 0.6059], ["O", 0.6486, 0.6938, 0.7349], ["O", 0.3426, 0.2688, 0.5884], ["O", 0.8456, 0.3465, 0.4085], ["O", 0.9358, 0.7755, 0.8229], ["O", 0.9073, 0.8608, 0.9114], ["P", 0.4887, 0.1493, 0.6813], ["O", 0.4031, 0.916, 0.9147], ["O", 0.3793, 0.516, 0.7325], ["O", 0.0782, 0.798, 0.7495], ["O", 0.6595, 0.9142, 0.7178], ["O", 0.5719, 0.283, 0.5865], ["O", 0.4527, 0.2973, 0.9641], ["O", 0.2972, 0.4589, 0.9624], ["O", 0.8425, 0.1098, 0.8906], ["P", 0.3257, 0.0299, 0.9077], ["O", 0.6134, 0.748, 0.6715], ["P", 0.105, 0.1362, 0.4376], ["O", 0.7492, 0.5582, 0.4636], ["O", 0.6614, 0.3857, 0.9116], ["O", 0.4412, 0.4598, 0.6024], ["P", 0.0348, 0.3704, 0.9002], ["O", 0.5444, 0.9225, 0.4374], ["O", 0.0361, 0.0356, 0.9145], ["O", 0.8305, 0.9627, 0.8375], ["O", 0.1188, 0.6257, 0.9834], ["O", 0.4623, 0.7993, 0.7183], ["O", 0.7565, 0.4874, 0.8257], ["O", 0.9874, 0.6498, 0.4283], ["O", 0.1686, 0.576, 0.4072], ["O", 0.3465, 0.9118, 0.3997], ["O", 0.6779, 0.126, 0.8445], ["Ga", 0.7974, 0.4857, 0.9191], ["O", 0.5405, 0.552, 0.782], ["P", 0.557, 0.7179, 0.6345], ["P", 0.0363, 0.936, 0.7451], ["O", 0.5096, 0.5077, 0.9783], ["P", 0.9519, 0.1436, 0.9124], ["O", 0.7629, 0.8294, 0.7851], ["O", 0.0329, 0.2311, 0.8911], ["O", 0.4335, 0.3816, 0.5385], ["O", 0.332, 0.2192, 0.4864], ["O", 0.5696, 0.5231, 0.8645], ["P", 0.12, 0.6608, 0.44], ["P", 0.2639, 0.1133, 0.5021], ["O", 0.5227, 0.9052, 0.5057], ["P", 0.1785, 0.0675, 0.6466], ["O", 0.4309, 0.1286, 0.8911], ["O", 0.1442, 0.009, 0.7548], ["O", 0.1245, 0.8458, 0.9343], ["O", 0.4039, 0.171, 0.7124], ["O", 0.9549, 0.9496, 0.7818], ["O", 0.0938, 0.3959, 0.9345], ["O", 0.8239, 0.4745, 0.9662], ["O", 0.2941, 0.2988, 0.8764], ["O", 0.4806, 0.7542, 0.9558], ["O", 0.7277, 0.9159, 0.479], ["O", 0.3795, 0.6671, 0.4288], ["Ga", 0.4121, 0.3653, 0.4878], ["P", 0.4277, 0.4297, 0.9587], ["O", 0.4295, 0.3622, 0.7826], ["P", 0.9211, 0.3317, 0.4446], ["O", 0.4382, 0.6356, 0.6449], ["P", 0.4747, 0.4761, 0.7558], ["P", 0.555, 0.4214, 0.8907], ["O", 0.3751, 0.3764, 0.4044], ["O", 0.6626, 0.6914, 0.8334]]}, "definitions": "The barrier for holes is the channel's valence edge less the insulator's, and that for electrons is the insulator's conduction edge less the channel's. By our own rule, the glass's valence edge passes over one filled level for every 20 anions, which in oxides usually puts it 0.2 to 0.7 eV under the highest, and with nitrogen can put it further. Its conduction edge passes over up to as many empty levels that are spread over fewer than ten atoms.", "notes_on_the_results": {"why_null": "Most of this design's stacks have no gap, so charge can cross their interfaces and pin the line-up. The mean barriers are left null, as are those of each stack with no gap."}, "run_times": ["r²SCAN and HSE06 on the channel's crystal in our DFT code (8 atoms): 44 s on 16 vCPUs (Intel Xeon).", "melt, quench and vibrations of the glass with PET-MAD, 6 runs (109 atoms): 1,324 to 4,031 s each on 4 vCPUs (AMD EPYC, Intel Xeon).", "r²SCAN relaxation of the glass in our DFT code, 6 runs (109 atoms): 533 to 1,363 s each on 16 vCPUs (AMD EPYC, Intel Xeon).", "levels of the glass in our DFT code, once with HSE06 and twice with dielectric-dependent PBE0, 6 runs (109 atoms): 267 to 585 s each on 16 vCPUs (AMD EPYC, Intel Xeon).", "melt and quench of the insulator on the channel with PET-MAD, 10 runs (240 atoms): 1,392 to 3,915 s each on 16 vCPUs (AMD EPYC).", "r²SCAN relaxation of the stack in our DFT code, 10 runs (240 atoms): 289 to 1,195 s each on 16 vCPUs (AMD EPYC, Intel Xeon)."]}